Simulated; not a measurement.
{"formula": "Ti2TaPd8", "space_group": "C2/m", "property": "plasma frequency and Fermi velocity", "method": {"name": "r²SCAN", "program": "The DFT code and BoltzTraP2 26.3.1", "known_error": "In our tests on 28 metals, its plasma frequencies missed the measured ones by 13% in the median and were mostly too high, most of all in the magnets Fe and FeSn, at 1.7 and 2.6 times the measured."}, "notes": ["BoltzTraP2 interpolated the bands from 2646 irreducible k-points. The sums over the Fermi surface are at 300 K, without spin–orbit coupling. The plasma frequency is Drude's, unscreened. All electrons are taken to have one mean free path λ, which isn't calculated. Correlations that make electrons heavier are left out."], "structure": {"cell": {"a": 13.968, "b": 3.958, "c": 6.382, "beta": 109.29}, "sites": [["Ti", "4i", 0.2825, 0, 0.3408], ["Ta", "2a", 0, 0, 0], ["Pd", "4i", 0.1051, 0, 0.4522], ["Pd", "4i", 0.1785, 0, 0.9138], ["Pd", "4i", 0.3555, 0, 0.8051], ["Pd", "4i", 0.4603, 0, 0.2677]], "relaxed_in": "r²SCAN", "starting_structure": "a calculated one from the Alexandria database"}, "values": {"plasma_frequency_eV": 3.06, "rms_fermi_velocity_1e5_m_per_s": 3.48, "resistivity_times_mean_free_path_1e-16_ohm_m2": 20.0, "lowest_plasma_frequency_eV": 2.48, "highest_plasma_frequency_eV": 3.36, "resistivity_times_mean_free_path_along_best_axis_1e-16_ohm_m2": 15.3, "resistivity_times_mean_free_path_along_worst_axis_1e-16_ohm_m2": 31.1}, "ground_state": {"method": "r²SCAN", "program": "dft", "energy_above_hull_meV_per_atom": 54, "magnetic_order": "none"}, "notes_on_the_results": {"notes": ["The plasma frequency is 3.36 eV along b, 3.26 at 2° from a and 2.48 at 2° from the normal to the ab plane, with a root mean square of 3.06. On their own k-mesh, these sums have 0.45 states per eV and atom at the Fermi level.", "The resistivity times λ is 15.3 × 10⁻¹⁶ Ω m² along b, 19.2 along a and 31.1 normal to the ab plane, with a harmonic mean of 20.0."]}, "run_times": {"this_property": ["r²SCAN single point with band energies, 9 runs (11 atoms, 288 k-points): from 13 s (bands at 348 k-points) to 55 s (bands at 882 k-points) on 16 vCPUs, summing to 3.8 min.", "BoltzTraP2, band interpolation and Boltzmann transport, 4 runs (11 atoms, 5 bands): from 4 s (121 irreducible k-points) to 45 s (2,646 irreducible k-points) on 4 vCPUs (AMD EPYC), summing to 60 s.", "Together these used 65 vCPU-minutes."]}}